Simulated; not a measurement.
{"formula": "Ni3SiS4", "space_group": "C2", "property": "band gap", "method": {"name": "HSE06, without phonons or spin–orbit coupling", "program": "dft", "known_error": "In our tests on 44 magnetic insulators of 3d metals, HSE06 missed the measured gap, mostly an edge of absorption, by 0.7 eV on average, and was usually too wide."}, "notes": ["Whether the gap is direct is judged in the zone of the magnetic cell, which is twice as large as the crystal's primitive cell and folds its bands.", "HSE06 can open a false gap in a magnetic chalcogenide, pnictide or intermetallic compound of V, Cr, Fe, Co or Ni that is really a metal, or make a real gap far too wide: in one of our tests three times the measured one.", "The remaining notes are on the crystal's structure and ground state.", "Without a U, r²SCAN can turn an insulating sulfide or selenide with moments into a metal, as r²SCAN did GaV₄S₈ in our tests, though most such metals had no gap in HSE06 either.", "r²SCAN can give a metal moments that are too large, or that the real one lacks, and can choose the wrong order."], "caution": "Some of these results are doubtful; see the notes after them.", "values": {"band_gap_eV": 1.02, "gap_type": "indirect", "least_direct_gap_eV": 1.21}, "structure": {"cell": {"a": 11.223, "b": 5.05, "c": 5.179, "beta": 114.81}, "sites": [["Ni", "2a", 0, 0, 0], ["Ni", "4c", 0.2498, 0.9662, 0.7604], ["Si", "2b", 0, 0.4954, 0.5], ["S", "4c", 0.1214, 0.2501, 0.8521], ["S", "4c", 0.1232, 0.7351, 0.3664]], "relaxed_in": "r²SCAN", "starting_structure": "a calculated one from the Open Quantum Materials Database"}, "ground_state": {"method": "r²SCAN", "program": "dft", "energy_above_hull_meV_per_atom": 75, "band_gap_eV": 0.0, "magnetic_order": "antiferromagnetic"}, "notes_on_the_results": {"notes": ["HSE06's state is the lower of two that were found with the d or f orbitals filled differently, by 12 meV per atom.", "The structure was relaxed as a metal's, since r²SCAN leaves it no gap.", "The remaining notes are on the crystal's structure and ground state.", "The crystal's relaxation began in space group I-42m with 8 atoms in the primitive cell, and didn't keep that symmetry.", "Against the structure on which the magnetic orders were first compared, the lowest one's relaxation strains the crystal by up to 3.1% and shifts atoms by up to 0.12 Å."]}, "run_times": {"this_property": ["HSE06 single point with band energies, 2 runs (16 atoms, 64 k-points, bands at 10 k-points, spin-polarised): 1.7 to 2.0 min each on 16 vCPUs (AMD EPYC).", "PBEsol+U single point, 2 runs (16 atoms, 15 k-points, spin-polarised): 11 to 13 s each on 4 vCPUs (AMD EPYC).", "PBEsol+U search for the lowest filling of the orbitals (16 atoms, 15 k-points, spin-polarised, light settings): 2.2 min on 4 vCPUs (AMD EPYC).", "Together these used 69 vCPU-minutes."]}}